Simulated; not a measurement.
{"formula": "Cu2InRuO6", "space_group": "C2/c", "property": "electric field gradients and quadrupole couplings", "method": {"name": "r²SCAN+U (U = 3 eV on Cu)", "program": "dft", "known_error": "In our tests on 74 crystals, none a known magnet or with a U, 83 quadrupole couplings lay typically 10% from the measured ones, but small ones can be far off, and in four salts with nearly degenerate d orbitals Fe's Mössbauer splittings were mostly 1.6 to 3 times too large."}, "notes": ["The gradients are for atoms at rest. Vzz is the tensor's principal value of largest size. A coupling is the size of eQVzz/h, for the isotope's tabulated quadrupole moment Q (Stone, IAEA, INDC(NDS)-0833, 2021). A site's number counts its element's sites in the structure's order.", "Spin–orbit coupling is left out, which can move the gradients at and beside In. In our tests it moved some heavy elements' by next to nothing, and Bi's in Bi₂Se₃ by over half.", "The gradients are those of the magnetic state, whose order, uneven filling of the orbitals or slight distortion can give a site a gradient or an asymmetry that the structure's symmetry forbids. Where it makes a site's atoms differ, the largest is given. An NQR line leaves out the hyperfine field of that order, which would split it.", "The remaining notes are on the crystal's structure and ground state.", "r²SCAN+U can choose the wrong magnetic order, or give one to a crystal that really has none.", "Where Cu is beyond divalent, the gap and the moments can be false: r²SCAN with a U gave both to LaCuO₃, whose films are paramagnetic metals (Wang et al., arXiv:2504.07369, 2025)."], "caution": "Some of these results are doubtful; see the notes after them.", "structure": {"cell": {"a": 9.834, "b": 8.85, "c": 5.488, "beta": 95.74}, "sites": [["Cu", "8f", 0.1949, 0.0942, 0.2706], ["In", "4e", 0, 0.4072, 0.25], ["Ru", "4e", 0, 0.7836, 0.25], ["O", "8f", 0.1063, 0.2393, 0.0645], ["O", "8f", 0.1089, 0.3988, 0.6162], ["O", "8f", 0.1233, 0.0855, 0.6279]], "relaxed_in": "r²SCAN+U (U = 3 eV on Cu)", "starting_structure": "a calculated one from the Alexandria database"}, "values": {"sites": {"Cu": {"Vzz_1e21_V_per_m2": -17.8, "asymmetry": 0.47, "Vzz_axis": "at 89° to its shortest bond (to O)", "isotope": "63Cu", "quadrupole_coupling_size_MHz": 94.7, "highest_NQR_line_MHz": 49.1}, "In": {"Vzz_1e21_V_per_m2": 8.27, "asymmetry": 0.04, "isotope": "115In", "quadrupole_coupling_size_MHz": 154, "highest_NQR_line_MHz": 25.7}, "Ru": {"Vzz_1e21_V_per_m2": -6.46, "asymmetry": 0.96, "isotope": "101Ru", "quadrupole_coupling_size_MHz": 71.9, "highest_NQR_line_MHz": 19.1}, "O1": {"Vzz_1e21_V_per_m2": -7.76, "asymmetry": 0.75, "isotope": "17O", "quadrupole_coupling_size_MHz": 4.8, "highest_NQR_line_MHz": 1.32}, "O2": {"Vzz_1e21_V_per_m2": 3.17, "asymmetry": 0.63, "isotope": "17O", "quadrupole_coupling_size_MHz": 1.96, "highest_NQR_line_MHz": 0.552}, "O3": {"Vzz_1e21_V_per_m2": -8.03, "asymmetry": 0.8, "isotope": "17O", "quadrupole_coupling_size_MHz": 4.97, "highest_NQR_line_MHz": 1.36}}}, "ground_state": {"method": "r²SCAN+U", "program": "dft", "energy_above_hull_meV_per_atom": 115, "magnetic_order": "antiferromagnetic"}, "notes_on_the_results": {"notes": ["By Löwdin's projections, Cu's d orbitals hold 9.30 electrons, and dxy + dx²−y² − (dxz + dyz)/2 − dz² is −0.58, with z along the axis of Vzz. These counts move charge from anions to cations, so they compare only between sites with like neighbours, and to about 0.03 electron. A positive imbalance makes Vzz more positive, but uneven p orbitals, which aren't counted, often outweigh it.", "Where the asymmetry is near 1, Vzz's sign and axis say little.", "The remaining notes are on the crystal's structure and ground state.", "The electrons with a U may settle in several states, and this is the lowest that a search found in this cell.", "The crystal has moments on Ru, which has no U, and in our tests on such compounds the gap in r²SCAN+U was typically a third of HSE06's.", "The ground state leaves out spin–orbit coupling, which is strong on Ru, and can change or remove the moments, and with them the order and any gap."]}, "run_times": {"this_property": ["r²SCAN+U single point with electric field gradients (40 atoms, 90 k-points, spin-polarised): 72 s on 16 vCPUs (AMD EPYC).", "r²SCAN+U single point (40 atoms, 90 k-points, spin-polarised): 73 s on 16 vCPUs (AMD EPYC).", "Together these used 39 vCPU-minutes."]}}